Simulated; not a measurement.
{"formula": "Eu2ClF3", "space_group": "P-4m2", "property": "band gap", "method": {"name": "HSE06, without phonons or spin–orbit coupling", "program": "our DFT code", "known_error": "In our tests on three rock-salt chalcogenides of divalent europium, HSE06's gap was 1 to 1.5 eV narrower than the measured one, and we have no test on its other compounds."}, "notes": ["With divalent europium this gap depends on the code: VASP's is usually about 0.3 eV narrower than our DFT code's.", "HSE06 with spin–orbit coupling isn't set up here for magnets.", "The remaining notes are on the crystal's structure and ground state.", "r²SCAN can make the volume of a compound of divalent Eu 5% too small.", "r²SCAN puts europium's filled 4f states too high, so the real gap may be much wider than r²SCAN's.", "r²SCAN can choose the wrong magnetic order, or give one to a crystal that really has none."], "values": {"band_gap_eV": 2.86, "gap_type": "direct", "valence_top_at": "Γ", "conduction_bottom_at": "Γ", "least_direct_gap_eV": 2.86, "band_gap_with_spin_orbit_eV": null}, "structure": {"cell": {"a": 4.328, "c": 6.153}, "sites": [["Eu", "2g", 0, 0.5, 0.2797], ["Cl", "1a", 0, 0, 0], ["F", "1b", 0.5, 0.5, 0], ["F", "1c", 0.5, 0.5, 0.5], ["F", "1d", 0, 0, 0.5]], "relaxed_in": "r²SCAN", "starting_structure": "a calculated one from the Open Quantum Materials Database"}, "ground_state": {"method": "r²SCAN", "program": "our DFT code", "energy_above_hull_meV_per_atom": 175, "band_gap_eV": 0.61, "magnetic_order": "ferromagnetic"}, "notes_on_the_results": {"notes": ["Both edges belong to the majority spin."]}, "run_times": {"this_property": ["Our DFT code, HSE06 single point with band energies (6 atoms, 64 k-points, bands at 2 k-points, spin-polarised): 31 s on 16 vCPUs (Intel Xeon)."]}}